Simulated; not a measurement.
{"formula": "NaNd(SO4)2·H2O", "space_group": "P3_121", "property": "relaxed structure and formation energy", "method": {"name": "r²SCAN", "program": "our DFT code", "known_error": "On compounds of trivalent lanthanides with 4f in the core in our tests, it missed measured volumes by 1.5% and five formation enthalpies by 0.1 eV per atom on average. Its competing phases and elements may have used any of our builds. Put on one zero, their energies agreed within 0.13 meV per atom in nine of ten, but about one magnetic run in fifty ended in another state."}, "notes": ["The hull is built from a list of measured and predicted phases of these elements, in the same method. Most of those were relaxed by a learned potential and then loosely by DFT, which in a few left the potential's cell as it was.", "A label such as O1 counts that element's sites, in the structure's order.", "Our list of phases has no other structure of this formula, so none was compared.", "Nd is calculated as trivalent, with its 4f electrons held in the core, so their moment and levels are left out. Its PAW file is pslibrary's, regenerated with an added f projector that was set by agreement with VASP.", "Holding 4f in the core leaves false steps in formation energy from one lanthanide to the next. In our tests against measurement, and relative to La₂O₃, the sesquioxides in plain r²SCAN are bound too weakly by 0.4 eV for each Pr, 0.25 for Nd and 0.1 for Sm, and too strongly by up to 0.1 for Tb to Er and 0.2 for Tm. Gd's and Lu's, with 4f in the valence, are 0.15 and 0.2 too weak on that scale. The steps are smaller in alloys. The energy above the hull mostly cancels these steps. A frozen 4f shell overstates the lanthanides' contraction. In our r²SCAN tests against measured cells, insulators' volumes were typically 2% too large with Pr or Nd and 1 to 2% too small with Dy to Tm, against 0.5% too large with Y, La or Lu.", "The gap in r²SCAN is usually too narrow, but the 4f levels that are left out, above all Pr's and Tb's, can really lie inside a wide gap, and make the real one narrower still."], "structure": {"cell": {"a": 6.985, "c": 12.846}, "sites": [["Na", "3a", 0.4738, 0, "1/3"], ["Nd", "3b", 0.4356, 0, "5/6"], ["H", "6c", 0.0532, 0.9516, 0.5361], ["S", "6c", 0.0125, 0.4553, 0.4107], ["O", "3b", 0.081, 0, "5/6"], ["O", "6c", 0.1209, 0.6195, 0.8476], ["O", "6c", 0.1304, 0.391, 0.989], ["O", "6c", 0.1336, 0.6429, 0.338], ["O", "6c", 0.1653, 0.4093, 0.4708]], "relaxed_in": "r²SCAN", "before_relaxation": {"source": "a measured one from the Crystallography Open Database", "space_group": "P3_121", "cell": {"a": 6.968, "c": 12.856}, "sites": [["Na", "3a", 0.4691, 0, "1/3"], ["Nd", "3b", 0.4341, 0, "5/6"], ["H", "6c", 0.019, 0.924, 0.546], ["S", "6c", 0.0127, 0.4542, 0.4109], ["O", "3b", 0.0766, 0, "5/6"], ["O", "6c", 0.1228, 0.6182, 0.8489], ["O", "6c", 0.1277, 0.388, 0.9889], ["O", "6c", 0.133, 0.6408, 0.3387], ["O", "6c", 0.166, 0.4111, 0.4716]]}}, "values": {"formation_energy_eV_per_atom": -2.007, "energy_above_hull_meV_per_atom": 0, "band_gap_eV": 6.62, "gap_is_direct": true, "least_direct_gap_eV": 6.62, "density_g_per_cm3": 3.46, "volume_Å3_per_atom": 12.06, "magnetic_order_without_4f_moments": "none", "dimensions_of_bonding": 3, "is_polar": false, "nearest_neighbours_Å": {"H–O": 0.97, "S–O": 1.47, "Na–O": 2.44, "Nd–O": 2.46}, "neighbours": {"Na": "8 O (4 at 2.44, 2 at 2.51 and 2 at 2.90 Å)", "Nd": "9 O at 2.46 to 2.54 Å", "H": "1 O at 0.97 Å, facing 1 O at 2.17 Å (O–H···O 142°)", "S": "4 O (1 at 1.47, 2 at 1.48 and 1 at 1.49 Å)", "O1": "2 H at 0.97 Å (106° apart) and 1 Nd at 2.48 Å", "O2, O3 and O4": "1 S at 1.47 to 1.49 Å, 1 Nd at 2.47 to 2.54 Å and 1 Na at 2.44 to 2.51 Å", "O5": "1 S at 1.48 Å, 1 Nd at 2.46 Å and 1 Na at 2.90 Å"}, "lowest_mixture_of_other_formulas": [{"formula": "NaNd(SO4)2", "space_group": "P-1", "share_of_atoms": 0.6, "formation_energy_eV_per_atom": -2.237, "structure_is_from": "the Materials Project"}, {"formula": "Nd2(SO4)3·8H2O", "space_group": "C2/c", "share_of_atoms": 0.342, "formation_energy_eV_per_atom": -1.583, "structure_is_from": "the Materials Project"}, {"formula": "Na2SO4", "space_group": "Fddd", "share_of_atoms": 0.058, "formation_energy_eV_per_atom": -1.969, "structure_is_from": "the Materials Project"}], "energy_above_that_mixture_meV_per_atom": -9}, "measured": ["Measured at an unlisted temperature: a = 6.968 Å and c = 12.856 Å (Perles et al., Chemistry of Materials, 2005; COD 4000501). The relaxed volume is 0.4% larger. In the measured cell, the relaxed fractional coordinates put every atom but H within 0.04 Å of its measured place, and every H within 0.26 Å. A measured place of H is often rough, above all where it was found with X-rays, which hardly see H and put it too near the atom that it is bonded to.", "Measured: volume 12.01 Å³/atom (296 K, diffraction)."], "notes_on_the_results": {"notes": ["DFT reaches this structure both by itself and after a learned potential has taken the relaxation's first steps. No distortion of lower symmetry was looked for, except any that an order of spins or orbitals brings, so the crystal may be unstable against one.", "Through its 8 O, Na shares edges with 4 Nd and 2 S, and corners with 4 S. Through its 9 O, Nd shares edges with 4 Na and 2 S, and corners with 4 S. Through its 4 O, S shares edges with 1 Na and 1 Nd, and corners with 2 Na and 2 Nd.", "The formation energy is relative to bcc Na, double hcp Nd, H₂ molecules, orthorhombic S₈ and O₂ molecules.", "The relaxed crystal is itself among the listed phases, one from the Materials Project, and the Materials Project or the COD lists a sample in its space group.", "No moments survive from a start with parallel spins.", "The band gap is direct, at Γ."]}, "run_times": {"relaxation_and_ground_state": ["The learned potential PET-OMat, first guess at the structure, which DFT may not use (45 atoms): 17 s on 4 vCPUs (AMD EPYC).", "Our DFT code, r²SCAN single point, 3 runs (45 atoms): from 21 s (81 k-points) to 39 s (36 k-points, spin-polarised) on 16 vCPUs (AMD EPYC), summing to 83 s.", "Our DFT code, r²SCAN relaxation, 2 runs (45 atoms): 19 s (36 k-points, 7 steps) and 22 s (18 k-points, 8 steps) on 16 vCPUs (AMD EPYC).", "Our DFT code, r²SCAN single point with band energies, 2 runs (45 atoms, 36 k-points): 24 s (bands at 11 k-points) and 26 s (bands at 24 k-points) on 16 vCPUs (AMD EPYC).", "Together these used 48 vCPU-minutes."]}}